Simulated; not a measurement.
{"formula": "Ca2Rh4ZnAs3", "space_group": "P-4m2", "property": "plasma frequency and Fermi velocity", "method": {"name": "r²SCAN", "program": "The DFT code and BoltzTraP2 26.3.1", "known_error": "In our tests on 28 metals, its plasma frequencies missed the measured ones by 13% in the median and were mostly too high, most of all in the magnets Fe and FeSn, at 1.7 and 2.6 times the measured."}, "notes": ["BoltzTraP2 interpolated the bands from 288 irreducible k-points. The sums over the Fermi surface are at 300 K, without spin–orbit coupling. The plasma frequency is Drude's, unscreened. All electrons are taken to have one mean free path λ, which isn't calculated. Correlations that make electrons heavier are left out."], "values": {"plasma_frequency_eV": 3.61, "rms_fermi_velocity_1e5_m_per_s": 4.36, "resistivity_times_mean_free_path_1e-16_ohm_m2": 18.0, "lowest_plasma_frequency_eV": 3.45, "highest_plasma_frequency_eV": 3.69, "resistivity_times_mean_free_path_along_best_axis_1e-16_ohm_m2": 17.1, "resistivity_times_mean_free_path_along_worst_axis_1e-16_ohm_m2": 20.0}, "structure": {"cell": {"a": 4.151, "c": 10.197}, "sites": [["Ca", "2g", 0, 0.5, 0.2547], ["Rh", "1a", 0, 0, 0], ["Rh", "1b", 0.5, 0.5, 0], ["Rh", "2g", 0, 0.5, 0.6317], ["Zn", "1c", 0.5, 0.5, 0.5], ["As", "1d", 0, 0, 0.5], ["As", "2g", 0, 0.5, 0.8645]], "relaxed_in": "r²SCAN", "starting_structure": "a calculated one from the Alexandria database"}, "ground_state": {"method": "r²SCAN", "program": "dft", "energy_above_hull_meV_per_atom": 32, "magnetic_order": "none"}, "notes_on_the_results": {"notes": ["The plasma frequency is 3.69 eV in the ab plane and 3.45 along c, with a root mean square of 3.61. On their own k-mesh, these sums have 0.46 states per eV and atom at the Fermi level.", "The resistivity times λ is 17.1 × 10⁻¹⁶ Ω m² in the ab plane and 20.0 along c, with a harmonic mean of 18.0."]}, "run_times": {"this_property": ["r²SCAN single point with band energies (10 atoms, 256 k-points, bands at 50 k-points): 32 s on 4 vCPUs (AMD EPYC).", "r²SCAN single point with band energies, 4 runs (10 atoms, 256 k-points): from 18 s (bands at 288 k-points) to 35 s (bands at 320 k-points) on 16 vCPUs (AMD EPYC), summing to 98 s.", "BoltzTraP2, band interpolation and Boltzmann transport, 3 runs (10 atoms, 8 bands): from 3 s (50 irreducible k-points) to 7 s (288 irreducible k-points) on 4 vCPUs (AMD EPYC), summing to 15 s.", "Together these used 29 vCPU-minutes."]}}